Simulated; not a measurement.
{"formula": "HoAl3", "space_group": "Pm-3m", "property": "surface energy and work function", "of": {"face": "(1 1 1)", "termination": "HoAl3, with HoAl3 at 2.43 Å beneath it as cut"}, "method": {"name": "r²SCAN on a slab", "program": "our DFT code", "known_error": "In our r²SCAN tests, work functions were 0.2 eV too low on average and up to 0.7 (37 faces of 16 crystals), and five elements' mean surface energies within 21% of measurement; compounds' are untested."}, "notes": ["The surface stress is rough: in our test on one face of a metal, it went from 0.8 to 1.9 N/m with the mesh and the thickness.", "The cut breaks 19.5 Al–Al (2.98 Å) and 19.5 Ho–Al (2.98 Å) bonds per nm², for the two new faces together.", "The slab is bare and stoichiometric. A learned potential (PET-OMat) chose its cut and starting positions, from which r²SCAN relaxed it. A reconstruction may have been missed, and no other thickness was tried.", "The remaining notes are on the crystal's structure and ground state.", "A real form can lie above another if it is made at high pressure or temperature. DFT can also misrank two forms, as r²SCAN puts rutile above anatase, and hcp Co above bcc.", "Ho is calculated as trivalent, with its 4f electrons held in the core, so their moment and levels are left out. Its PAW file is pslibrary's, regenerated with an added f projector that was set by agreement with VASP."], "values": {"surface_energy_J_per_m2": 1.35, "work_function_eV": 4.17, "tensile_surface_stress_averaged_over_directions_N_per_m": 0.4, "outer_atoms_move_out_from_slab_middle_A": {"Ho": 0.01, "Al": 0.08}}, "structure": {"cell": {"a": 4.219}, "sites": [["Ho", "1a", 0, 0, 0], ["Al", "3c", 0, 0.5, 0.5]], "relaxed_in": "r²SCAN", "starting_structure": "a calculated one from the Materials Project", "slab": {"atoms": 24, "thickness_A": 14.6, "surface_cell": {"a": 5.97, "b": 5.97, "gamma": 60.0}}}, "ground_state": {"method": "r²SCAN", "program": "our DFT code", "energy_above_hull_meV_per_atom": 7, "magnetic_order_without_4f_moments": "none"}, "notes_on_the_results": {"notes": ["The remaining notes are on the crystal's structure and ground state.", "The crystal lies 7 meV per atom above another structure of this formula, one from the Materials Project in space group R-3m."]}, "run_times": {"this_property": ["The learned potential PET-OMat, first guess at the structure, which DFT may not use (4 atoms): 8 s on 4 vCPUs (AMD EPYC).", "The learned potential PET-OMat, screening and relaxations of candidate slabs, 3 runs (at most 112 atoms): from 41 s (1 face) to 2.2 min (8 faces) on 16 vCPUs (AMD EPYC), summing to 3.6 min.", "Our DFT code, r²SCAN relaxation in a fixed cell (24 atoms, 49 k-points, cell with vacuum, 5 steps): 9 s on 16 vCPUs (AMD EPYC).", "Our DFT code, r²SCAN single point, 2 runs: 12 s (4 atoms, 2,700 k-points) and 53 s (24 atoms, 100 k-points, cell with vacuum) on 4 vCPUs.", "Our DFT code, r²SCAN relaxation in a fixed cell, 3 runs (cell with vacuum): from 12 s (16 atoms, 81 k-points, 4 steps) to 33 s (40 atoms, 35 k-points, 5 steps) on 16 vCPUs (AMD EPYC), summing to 66 s.", "Our DFT code, r²SCAN single point, 4 runs: from 12 s (4 atoms, 2,704 k-points) to 37 s (8 atoms, 1,540 k-points) on 4 vCPUs (AMD EPYC), summing to 1.9 min.", "Our DFT code, r²SCAN single point, 2 runs (cell with vacuum): 23 s (20 atoms, 130 k-points) and 29 s (40 atoms, 70 k-points) on 16 vCPUs (AMD EPYC).", "Together these used 1.7 vCPU-hours.", "These runs were for 4 cuts of its faces together."]}}